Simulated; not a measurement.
{"formula": "(O2)RhF5", "space_group": "C2/m", "property": "plasma frequency and Fermi velocity", "method": {"name": "r²SCAN+rVV10", "program": "The DFT code and BoltzTraP2 26.3.1", "known_error": "In our tests on 28 metals, its plasma frequencies missed the measured ones by 13% in the median and were mostly too high, most of all in the magnets Fe and FeSn, at 1.7 and 2.6 times the measured."}, "notes": ["BoltzTraP2 interpolated the bands from 1357 irreducible k-points. The sums over the Fermi surface are at 300 K, without spin–orbit coupling. The plasma frequency is Drude's, unscreened. All electrons are taken to have one mean free path λ, which isn't calculated. Correlations that make electrons heavier are left out.", "These are the figures of the magnetic order that is given, and can change much with that order.", "The remaining notes are on the crystal's structure and ground state.", "r²SCAN+rVV10 can give a metal moments that are too large, or that the real one lacks, and can choose the wrong order."], "caution": "The crystal's structure or ground state is in some doubt; see the notes after the results.", "structure": {"cell": {"a": 8.87, "b": 3.891, "c": 6.815, "beta": 113.94}, "sites": [["Rh", "2a", 0, 0, 0], ["O", "4h", 0, 0.3498, 0.5], ["F", "2b", 0, 0.5, 0], ["F", "4i", 0.1453, 0, 0.8664], ["F", "4i", 0.1719, 0, 0.2707]], "relaxed_in": "r²SCAN+rVV10", "starting_structure": "a calculated one from the Alexandria database"}, "values": {"plasma_frequency_eV": 0.97, "rms_fermi_velocity_1e5_m_per_s": 0.78, "resistivity_times_mean_free_path_1e-16_ohm_m2": 43.0, "lowest_plasma_frequency_eV": 0.59, "highest_plasma_frequency_eV": 1.36, "resistivity_times_mean_free_path_along_best_axis_1e-16_ohm_m2": 24.5, "resistivity_times_mean_free_path_along_worst_axis_1e-16_ohm_m2": 99.3, "spin_polarisation_of_current_percent": 98}, "ground_state": {"method": "r²SCAN+rVV10", "program": "dft", "energy_above_hull_meV_per_atom": 49, "magnetic_order": "ferrimagnetic"}, "notes_on_the_results": {"notes": ["The plasma frequency is 1.36 eV along b, 0.81 at 9° from c and 0.59 at 9° from the normal to the bc plane, with a root mean square of 0.97.", "The resistivity times λ is 24.5 × 10⁻¹⁶ Ω m² along b, 52.6 at 5° from c and 99.3 at 5° from the normal to the bc plane, with a harmonic mean of 43.0.", "The mean plasma frequency is 0.10 eV for the spin of the positive moments and 0.97 eV for the spin of the negative moments, which add in squares. In these sums the two spins have 0.00 and 0.80 states per eV and atom. With one relaxation time, the current's spin polarisation is 98%, in favour of the spin of the negative moments.", "The remaining notes are on the crystal's structure and ground state.", "The crystal's relaxation began in space group Immm with 8 atoms in the primitive cell, and didn't keep that symmetry.", "The crystal's O₂ or O₃ groups have unpaired electrons, which r²SCAN+rVV10 spreads into a band. The superoxides of K, Rb and Cs are really insulators (Kováčik et al., 2012, arXiv:1206.1423), and this crystal may well be one too.", "The ground state leaves out spin–orbit coupling, which is strong on Rh, and can change or remove the moments, and with them the order and any gap.", "A small strain that breaks the crystal's symmetry lowers its energy slightly, so it's probably unstable against that strain. These values are for it with its symmetry kept."]}, "run_times": {"this_property": ["r²SCAN+rVV10 single point with band energies, 4 runs (8 atoms, 960 k-points, spin-polarised): from 70 s (bands at 202 k-points) to 4.2 min (bands at 516 k-points) on 4 vCPUs (Intel Xeon), summing to 8.7 min.", "r²SCAN+rVV10 single point with band energies, 2 runs (8 atoms, 960 k-points, spin-polarised): 41 s (bands at 679 k-points) and 60 s (bands at 678 k-points) on 16 vCPUs (Intel Xeon).", "BoltzTraP2, band interpolation and Boltzmann transport, 3 runs (8 atoms, 5 bands): from 7 s (202 irreducible k-points) to 16 s (1,357 irreducible k-points) on 4 vCPUs (AMD EPYC), summing to 30 s.", "Together these used 64 vCPU-minutes."]}}